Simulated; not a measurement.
{"property": "adsorption energy", "adsorbate": "SiF4", "adsorbate_name": "silicon tetrafluoride", "adsorbate_formula": "F4Si", "surface": "bare Cu(100)", "series": ["Adsorption of the compounds SiX4 on bare Cu(100), changing the ligands"], "definition": "The energy of the slab with one adsorbate, less those of the relaxed clean slab and the free adsorbate, so that a negative one means binding. It has no zero-point, thermal or spin–orbit term.", "method": "Plane-wave PAW DFT, with a dipole correction and Gaussian smearing of 0.2 eV, extrapolated to none. r²SCAN+rVV10 relaxed the slabs at a cutoff of 570 eV with a shifted 2×2 mesh, and their energies are single points with a shifted 4×4 mesh. rev-vdW-DF2 and vdW-DF2 each relaxed the lowest structure and its references again, with no search of its own (so a looser form may be lower in it) and with the slab scaled to its own lattice, at 510 eV (570 for vdW-DF2). The free adsorbate is in a box, at Γ with 0.01 eV of smearing. The DFT code's cutoffs are the middle of a smooth edge, and its single points have its search for lower electronic states. The slab's runs have no spin.", "slab": "The slab was cut from the bulk crystal, with 4 atomic layers. The lowest 2 are held at the bulk's places. Its cell has 64 Cu, and one adsorbate on one side, which is 0.99 per nm².", "search": "The learned potential PET-MAD with D3 and another learned potential proposed poses from 208 starts and 48 further moves. DFT took a few steps in 10 trials, and went on to relax 3. The search was for the whole molecule, and didn't look for its reactions, whose products may lie much lower. Starts were put in contact, so a barrier may lie between the gas and a structure here.", "known_errors": "Against 16 measured energies of NH₃ and small organic molecules on Cu, Ag, Au and Pt, r²SCAN+rVV10 failed our check. It missed them by 0.22 eV on average (31% of their mean), always binding too strongly, and changes between like cases by 0.22 eV (42%). The other methods' errors in the energies were 11% in rev-vdW-DF2, 34% in vdW-DF2 and 55% in RPBE (4 cases). None of those adsorbates had F or Si. Against the RPA on its own structures, on Cu, Ru, Mo and TiN, r²SCAN+rVV10 bound molecules more strongly by 0.42 eV on average (44%, in 38 cases), and atoms and radicals by 0.45 eV (12%, in 17). rev-vdW-DF2 did so by 21% and 13%. In 70 random cases, two searches that were at least as thorough as this one differed by over 0.05 eV in five (by up to 1.2 eV, or about 50%), and in a sixth only one of them found a minimum with the molecule whole. So a lower structure is missed in a few per cent or more. In 25 cases, 1.3 to 2 times the area moved the energy by 0.02 eV on average (1%), and 0.19 at most. On ten metallic faces two more held layers moved CO's and O's energies by 0.06 eV on average (2%), and by 0.13 at most.", "adsorption_energy_eV": {"r²SCAN+rVV10": -0.3, "rev-vdW-DF2": -0.19, "vdW-DF2": -0.21}, "agreement": "The 3 functionals agree on the sign. They span 0.11 eV, or 37% of r²SCAN+rVV10's value.", "in_r²SCAN+rVV10": {"geometry": {"about": "A bond here is a distance within 0.4 Å of the sum of two covalent radii, or 0.3 Å with H.", "binding": "No atom of it is within bonding distance of the surface, and it has no ordinary hydrogen bond.", "pair_that_comes_nearest_to_a_bond_ang": {"adsorbate F to surface Cu": 2.96}, "height_of_its_lowest_F_over_the_outermost_Cu_ang": 2.96, "its_most_changed_bonds_free_and_adsorbed_ang": {"Si–F": [[1.559, 1.563], [1.559, 1.563], [1.559, 1.562], [1.559, 1.559]]}, "largest_move_in_the_slab_but_for_H_ang": {"Cu": 0.01}, "shortest_distance_to_its_periodic_images_ang": 7.6}, "parts_of_the_energy_eV": {"straining_the_slab": 0.0, "straining_the_adsorbate": 0.0, "joining_the_two_in_those_shapes": -0.3}, "rVV10's_term_within_the_whole_eV": -0.19, "bader_charges_e": {"net_on_the_adsorbate's_atoms": -0.07}, "dipole_of_the_free_adsorbate_debye": 0.0, "work_function_clean_and_covered_eV": [4.66, 4.54], "d_band_centre_of_the_clean_site_from_the_fermi_level_eV": {"Cu": -2.5}, "vibrations": {"about": "Harmonic and unscaled. The slab is fixed. Modes against the surface are rough, and those under 100 cm⁻¹ aren't listed.", "free_per_cm": [1028, 1026, 1025, 790, 381, 380, 380, 260, 259], "adsorbed_per_cm": [1021, 1007, 1005, 780, 374, 374, 361, 256, 255], "change_of_zero_point_energy_on_adsorption_eV": 0.0}, "structure": {"about": "In Å, from the slab's nearest atom, with z along the outward normal.", "cell_ang": [[10.07, 0.0, 0.0], [0.0, 10.07, 0.0], [0.0, 0.0, 22.0]], "adsorbate": ["Si -1.00 0.93 3.50", "F -0.66 2.38 3.02", "F 0.07 -0.07 2.96", "F -0.98 0.90 5.06", "F -2.42 0.52 3.00"], "nearest_atoms_of_the_slab": ["Cu 0.00 0.00 0.00", "Cu -2.52 0.00 0.00", "Cu 0.00 2.52 0.00", "Cu -2.52 2.52 0.00", "Cu 0.00 -2.52 0.00", "Cu 2.52 0.00 0.00", "Cu -5.04 0.00 0.00", "Cu 0.00 5.04 0.00", "Cu -2.52 -2.52 0.00", "Cu 2.51 2.52 0.00"]}}, "as_the_other_functionals_relaxed_it": {"rev-vdW-DF2": {"lattice_longer_by_percent": 1.3, "distance_from_its_F_to_Cu_ang": 3.23}, "vdW-DF2": {"lattice_longer_by_percent": 5.4, "distance_from_its_F_to_Cu_ang": 3.3}}, "orbital_levels_from_the_vacuum_eV": {"about": "An empty level within 1.2 eV of the vacuum is left out.", "r²SCAN+rVV10": {"free_adsorbate": {"highest_filled": -11.15}}}, "runs_below": "They are those on the slab with its adsorbate, and any that ran out of memory. The references' had like inputs, and are left out with their warnings. The first steps were stopped after six on purpose, which the DFT code can call a failure.", "run_times": ["relaxations with a learned potential, and not DFT (69 atoms): 9 s on one shared H100.", "search for poses with the learned potential PET-MAD-S 1.6.0 and D3 (69 atoms): 901 s on 16 vCPUs (AMD EPYC).", "r²SCAN+rVV10 first steps from several poses in the DFT code, 3 runs (69 atoms): 483 to 1,280 s each on 8 vCPUs (Intel Xeon).", "r²SCAN+rVV10 relaxation, 2 runs (69 atoms): 78 to 305 s each on 8 vCPUs (AMD EPYC).", "r²SCAN+rVV10 forces at displaced structures, for vibrations, in the DFT code (69 atoms): 2,681 s on 8 vCPUs (Intel Xeon).", "r²SCAN+rVV10 single point (69 atoms): 340 s on 16 vCPUs (AMD EPYC).", "rev-vdW-DF2 relaxation (69 atoms): 366 s on 8 vCPUs (Intel Xeon).", "rev-vdW-DF2 single point (69 atoms): 45 s on 16 vCPUs (AMD EPYC).", "vdW-DF2 relaxation (69 atoms): 308 s on 8 vCPUs (AMD EPYC).", "vdW-DF2 single point (69 atoms): 106 s on 16 vCPUs (Intel Xeon)."]}